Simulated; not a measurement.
{"formula": "SrCuZn6", "space_group": "P4/mmm", "property": "optical response and colour of a metal", "method": {"name": "r²SCAN", "program": "dft", "known_error": "In our tests on 21 metals, its reflectance near 633 nm missed the measured one by 4 percentage points in the median, but by 19 to 28 in copper, TiN and AuAl₂, and in an earlier test by 38 in VN."}, "notes": ["The spectrum is that of independent particles, without local fields or spin–orbit coupling. The free electrons' damping isn't calculated, but taken as 0.1 eV. The transitions between bands are smeared by 0.1 eV, and their lifetimes, which would smooth peaks and dips, are left out.", "A reflectance is a flat surface's at normal incidence, and the colour is that of its mirror reflection in daylight. They and ε are means over polarisations. The film is free-standing and has that mean ε, and the sunlight is AM1.5G. The sphere is far smaller than the wavelength, and a value for a range is a mean over photon energy.", "The lowest plasmon is taken as the first energy at which ε₁ rises through zero with an ε₂ under 2, or under 5 if that zero is sharp. The strongest peak of energy loss can lie far higher. Over 8 eV ε₁ often grazes zero, so the plasmon can be many eV wide, and another zero could have counted. Its energy hasn't been tested against measurement."], "values": {"unscreened_plasma_energy_of_free_electrons_eV": 6.5, "least_unscreened_plasma_energy_over_polarisations_eV": 5.71, "polarisation_of_plasmon_and_onset": "across c", "lowest_plasmon_eV": 11.06, "interband_onset_eV": null, "reflectance_percent": {"450 nm": 79, "550 nm": 78, "633 nm": 83, "650 nm": 83}, "permittivity_at_633_nm": {"ε1": -22, "ε2": 12}, "interband_ε2": {"0.5 eV": 82, "0.75 eV": 58, "1 eV": 46, "1.25 eV": 40, "1.5 eV": 28, "2 eV": 10, "3 eV": 4.0, "5 eV": 3.4}, "plasmonic_quality_−ε1/ε2_at_633_nm": 1.9, "colour_CIELAB": {"L*": 91, "a*": 2, "b*": 1, "C*": 2}, "sunlight_absorbed_by_an_opaque_piece_percent": 20, "daylight_through_a_10_nm_film_percent": 28, "width_of_hyperbolic_range_eV": 0.0, "absorption_of_a_small_sphere_in_water_um2_per_um3": {"400 to 700 nm": 17, "700 to 1350 nm": 2.3}, "mean_interband_ε2_from_800_to_2500_nm": 48}, "structure": {"cell": {"a": 4.229, "c": 8.112}, "sites": [["Sr", "1a", 0, 0, 0], ["Cu", "1b", 0, 0, 0.5], ["Zn", "2h", 0.5, 0.5, 0.1579], ["Zn", "4i", 0, 0.5, 0.339]], "relaxed_in": "r²SCAN", "starting_structure": "a calculated one from the Alexandria database"}, "ground_state": {"method": "r²SCAN", "program": "dft", "energy_above_hull_meV_per_atom": 110, "magnetic_order": "none"}, "notes_on_the_results": {"notes": ["The free electrons' plasma energy is 6.50 eV (6.9 across c and 5.7 along c). The plasmon is given for light polarised across c, where the crystal conducts best. With the transitions between bands, the lowest plasmon lies at 11.06 eV, where that polarisation's ε₁ rises through zero and ε₂, with the free electrons' part, is 0.76.", "Up to 8 eV, the mean ε₂ of the transitions between bands has local peaks of 7.0 at 3.9 eV and 2.3 at 7.2 eV. For light polarised across c, the ε₂ of the transitions between bands is already over 1 at 0.3 eV, the lowest energy that is looked at, so no onset is given. A clear window, in which it stays under 1 just above the plasmon, is looked for only where the plasmon lies under 5 eV.", "At 633 nm, depending on the polarisation, it reflects 81% across c and 87% along c, a contrast of 6 points.", "Between 0.5 and 5 eV, a small sphere of it in water absorbs with its most prominent peak at 3.16 eV, where its cross-section for each volume is 71 μm² per μm³ and ε is −3.1 + 2.7i for the polarisation that absorbs most. By 5 eV that cross-section has risen further, to 161. The sphere's plasmon needs ε₁ near −3.5 and a small ε₂.", "From 3.42 eV to 3.76 eV, ε₁ is negative for one polarisation and positive for another. But to count as hyperbolic it has to be larger in size than ε₂ in both, and no such range is 0.05 eV wide. Within that stretch it comes nearest at 3.64 eV, where ε is −4.3 + 5.3i across c and 0.70 + 7.4i along c."]}, "run_times": {"this_property": ["r²SCAN single point with independent-particle optics (8 atoms, 400 k-points, 100-point k-mesh for the optics, 102 bands, k·p interpolation between the k-points): 41 s on 4 vCPUs (Intel Xeon)."]}}